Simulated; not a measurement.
{"material": "amorphous Ta₀.₆Ti₀.₄O₂.₃ on GaAs", "family": "amorphous insulators on silicon, germanium and other cubic channels", "design": {"channel": "GaAs", "host": "Ta", "guest": "Ti", "share": 0.4, "nitrogen": 0}, "what": "one periodic stack of amorphous Ta₀.₆Ti₀.₄O₂.₃ and GaAs(001), with two interfaces", "formula": "Ga48Ta24Ti16As40O104", "method": "A stack is periodic, with two abrupt interfaces on GaAs(001), and has no native oxide, interlayer, hydrogen or fixed charge. Both of the channel's faces end in Ga. The insulator has just enough extra anions to take the electrons of the faces' cut bonds. The insulator was melted and quenched between the faces by the learned potential PET-MAD, with every mass set to 25 u, under restraints that keep the channel whole, its back bonds free of anions, the anions apart and the film unpolarised. Then r²SCAN relaxed it for up to about eight steps at one k-point, with the channel's inner planes held, and lined up the two sides by the potentials at their atoms. The insulator's edges are medians over 6 cells of the glass alone, which PET-MAD quenched and r²SCAN relaxed. They are from PBE0 with 1/ε∞ of exact exchange, in one snapshot of PET-MAD's zero-point and 300 K vibrations. The channel's edges are HSE06's at r²SCAN's lattice, with the valence edge raised as spin–orbit coupling raises r²SCAN's. The code is our DFT code, but for the channel's lattice and spin–orbit shift and the glass's ε∞, which are VASP's.", "check_against_measurements": {"summary": "This method failed its check, against internal photoemission from one group on 12 channels and photoemission from seven groups on silicon. Between channels, a change in the insulator's conduction edge over the channel's valence edge was 0.68 eV off (root mean square), where 0.5 was allowed and predicting no change gives 0.70. A change of insulator was 0.69 eV off for electrons, against 0.64, and 0.87 for holes, against 0.92. Without silica, both were about twice as far off as predicting no change. Against internal photoemission, the conduction edges of insulators other than silica lay 0.5 eV too low on silicon, on average, and 0.5 eV too high on germanium. Barriers for holes were 0.7 eV too high on average, and Al₂O₃'s and HfO₂'s on silicon 0.9 to 2.3 eV too high. Nine of the alloy channels weren't compared, SiGe among them. The channel's gap, which the barrier for electrons subtracts, is unchecked, as are the density, the permittivity and the bonds.", "properties": {}}, "caveats": ["The potential feels no long-range field, and it sets where the ions near the interface end up, and so the interface's dipole. Melting eight pairs again in r²SCAN moved their mean barriers by up to 0.7 eV, and the standard errors leave that out.", "A stack has a gap if r²SCAN gives it over 0.3 eV at its one k-point. The others are averaged in, and the mean is unsound if they are the majority.", "By our own rule, a cell is partly crystallised if its cations' strongest Bragg peak is over half a perfect crystal's. Glassy ones have 0.15 to 0.4 of it, and some lie between.", "The hybrid's gaps of these glasses can miss those of real films by about 2 eV either way. Silica's is 9.9 eV against a measured 8.9 (Afanas'ev and Stesmans, 2000)."], "this_stack": {"electron_barrier_ev": 0.331, "hole_barrier_ev": 3.74, "r2scan_gap_at_one_k_point_ev": 0.632}, "mean_of_all_stacks": {"electron_barrier_ev": 0.857, "hole_barrier_ev": 3.214, "percent_with_a_gap": 100.0}, "partly_crystallised": false, "strongest_bragg_peak_of_the_cations": 0.246, "mean_atom_of_the_channel_faces": {"bonds_to_insulator_anions": 2.188, "bonds_to_insulator_cations": 0.0, "bonds_along_the_face": 0.0, "share_with_under_four_bonds": 0.0}, "largest_force_left_ev_angstrom": 0.082, "quench_ps": 14.4, "structure_from_learned_potential": {"lattice_angstrom": [[11.336, 0.0, 0.0], [0.0, 11.336, 0.0], [0.0, 0.0, 32.763]], "sites_fractional": [["Ga", 0.0308, 0.0341, 0.4325], ["Ga", 0.2423, 0.2337, 0.4296], ["Ga", 0.0322, 0.5359, 0.4353], ["Ga", 0.2195, 0.753, 0.439], ["Ga", 0.5362, 0.0179, 0.4328], ["Ga", 0.7203, 0.2159, 0.4297], ["Ga", 0.4614, 0.4524, 0.437], ["Ga", 0.7355, 0.7308, 0.433], ["As", 0.125, 0.3798, 0.3916], ["As", 0.3798, 0.1153, 0.3881], ["As", 0.1238, 0.8808, 0.3892], ["As", 0.371, 0.6261, 0.3985], ["As", 0.6162, 0.3699, 0.3889], ["As", 0.8809, 0.1313, 0.3879], ["As", 0.6255, 0.8678, 0.3878], ["As", 0.8824, 0.6301, 0.3902], ["Ga", 0.002, 0.257, 0.3462], ["Ga", 0.2516, 0.9976, 0.3458], ["Ga", 0.0014, 0.7551, 0.346], ["Ga", 0.2526, 0.5038, 0.349], ["Ga", 0.4961, 0.2466, 0.3451], ["Ga", 0.7551, 0.9997, 0.3465], ["Ga", 0.4946, 0.743, 0.3479], ["Ga", 0.7499, 0.5005, 0.3476], ["As", 0.125, 0.125, 0.3028], ["As", 0.375, 0.375, 0.3028], ["As", 0.125, 0.625, 0.3028], ["As", 0.375, 0.875, 0.3028], ["As", 0.625, 0.125, 0.3028], ["As", 0.875, 0.375, 0.3028], ["As", 0.625, 0.625, 0.3028], ["As", 0.875, 0.875, 0.3028], ["Ga", 0.0, 0.0, 0.2595], ["Ga", 0.25, 0.25, 0.2595], ["Ga", 0.0, 0.5, 0.2595], ["Ga", 0.25, 0.75, 0.2595], ["Ga", 0.5, 0.0, 0.2595], ["Ga", 0.75, 0.25, 0.2595], ["Ga", 0.5, 0.5, 0.2595], ["Ga", 0.75, 0.75, 0.2595], ["As", 0.125, 0.375, 0.2163], ["As", 0.375, 0.125, 0.2163], ["As", 0.125, 0.875, 0.2163], ["As", 0.375, 0.625, 0.2163], ["As", 0.625, 0.375, 0.2163], ["As", 0.875, 0.125, 0.2163], ["As", 0.625, 0.875, 0.2163], ["As", 0.875, 0.625, 0.2163], ["Ga", 0.0, 0.25, 0.173], ["Ga", 0.25, 0.0, 0.173], ["Ga", 0.0, 0.75, 0.173], ["Ga", 0.25, 0.5, 0.173], ["Ga", 0.5, 0.25, 0.173], ["Ga", 0.75, 0.0, 0.173], ["Ga", 0.5, 0.75, 0.173], ["Ga", 0.75, 0.5, 0.173], ["As", 0.125, 0.125, 0.1298], ["As", 0.375, 0.375, 0.1298], ["As", 0.125, 0.625, 0.1298], ["As", 0.375, 0.875, 0.1298], ["As", 0.625, 0.125, 0.1298], ["As", 0.875, 0.375, 0.1298], ["As", 0.625, 0.625, 0.1298], ["As", 0.875, 0.875, 0.1298], ["Ga", 0.0067, 0.9953, 0.0842], ["Ga", 0.2497, 0.2549, 0.0854], ["Ga", 0.9954, 0.5032, 0.087], ["Ga", 0.2555, 0.7518, 0.0827], ["Ga", 0.4941, 0.0002, 0.0857], ["Ga", 0.7485, 0.2552, 0.0874], ["Ga", 0.4901, 0.5048, 0.0873], ["Ga", 0.7506, 0.7539, 0.0853], ["As", 0.1284, 0.3917, 0.0446], ["As", 0.3826, 0.135, 0.04], ["As", 0.1425, 0.8851, 0.0356], ["As", 0.3761, 0.6202, 0.0387], ["As", 0.6221, 0.3865, 0.0471], ["As", 0.8802, 0.1342, 0.0463], ["As", 0.6227, 0.8803, 0.0423], ["As", 0.8798, 0.6319, 0.0413], ["Ga", 0.0186, 0.2532, 0.0044], ["Ga", 0.2412, 0.0653, 0.9885], ["Ga", 0.0341, 0.7297, 0.9989], ["Ga", 0.2345, 0.509, 0.9884], ["Ga", 0.5388, 0.2427, 0.9997], ["Ga", 0.7477, 0.0181, 0.0046], ["Ga", 0.5348, 0.7265, 0.9993], ["Ga", 0.7327, 0.5207, 0.0021], ["O", 0.0268, 0.9698, 0.6148], ["O", 0.1701, 0.4133, 0.734], ["O", 0.7001, 0.583, 0.4597], ["O", 0.9557, 0.5649, 0.7008], ["O", 0.7626, 0.3085, 0.4733], ["O", 0.0701, 0.0072, 0.9116], ["O", 0.4782, 0.2964, 0.9514], ["O", 0.7596, 0.3921, 0.9699], ["O", 0.9561, 0.2888, 0.9507], ["O", 0.3281, 0.2456, 0.705], ["O", 0.3407, 0.553, 0.9456], ["Ti", 0.4292, 0.8573, 0.652], ["Ti", 0.3224, 0.3579, 0.7491], ["O", 0.3687, 0.523, 0.7471], ["O", 0.8361, 0.9907, 0.69], ["Ti", 0.7606, 0.4324, 0.5981], ["O", 0.4959, 0.3324, 0.7577], ["Ta", 0.8204, 0.353, 0.6979], ["O", 0.706, 0.035, 0.8689], ["O", 0.6209, 0.4503, 0.6183], ["O", 0.8698, 0.093, 0.9323], ["O", 0.936, 0.1859, 0.8631], ["O", 0.4861, 0.9369, 0.4792], ["O", 0.8621, 0.6032, 0.9182], ["O", 0.6626, 0.6984, 0.6689], ["Ti", 0.9421, 0.7815, 0.8297], ["O", 0.2392, 0.3549, 0.9661], ["Ta", 0.9542, 0.8974, 0.6608], ["Ti", 0.0827, 0.3187, 0.7648], ["O", 0.1073, 0.9792, 0.6837], ["O", 0.943, 0.3244, 0.7339], ["O", 0.2109, 0.1555, 0.6316], ["Ta", 0.0185, 0.6738, 0.7382], ["Ta", 0.0321, 0.1708, 0.9132], ["O", 0.31, 0.116, 0.9399], ["O", 0.482, 0.0925, 0.7902], ["O", 0.5166, 0.8712, 0.7556], ["O", 0.2764, 0.9593, 0.755], ["O", 0.4919, 0.4651, 0.6823], ["O", 0.4363, 0.8808, 0.5495], ["O", 0.0093, 0.7833, 0.9448], ["Ta", 0.6047, 0.7722, 0.72], ["O", 0.7758, 0.1232, 0.7935], ["O", 0.1627, 0.6769, 0.7715], ["O", 0.0091, 0.7405, 0.6447], ["O", 0.0914, 0.5504, 0.6227], ["O", 0.7453, 0.8338, 0.7371], ["O", 0.3384, 0.3718, 0.8786], ["O", 0.3609, 0.1277, 0.5043], ["O", 0.9388, 0.9569, 0.4712], ["Ti", 0.3614, 0.189, 0.6571], ["O", 0.8124, 0.6097, 0.6088], ["Ti", 0.5571, 0.5637, 0.5277], ["Ta", 0.448, 0.4693, 0.6258], ["O", 0.5534, 0.6076, 0.8941], ["O", 0.1021, 0.598, 0.9703], ["O", 0.1825, 0.6698, 0.6993], ["Ta", 0.3293, 0.279, 0.9279], ["O", 0.5673, 0.2069, 0.54], ["O", 0.0579, 0.3779, 0.8161], ["Ta", 0.7803, 0.4635, 0.4873], ["O", 0.0519, 0.7017, 0.8645], ["O", 0.5263, 0.7939, 0.6168], ["Ti", 0.1925, 0.6696, 0.6429], ["Ti", 0.5866, 0.465, 0.7269], ["O", 0.13, 0.6376, 0.4596], ["O", 0.8766, 0.4179, 0.6426], ["O", 0.2901, 0.7325, 0.8832], ["Ti", 0.7043, 0.6621, 0.9082], ["Ta", 0.1951, 0.9969, 0.6201], ["O", 0.7225, 0.4897, 0.6987], ["O", 0.5031, 0.6864, 0.4983], ["O", 0.2549, 0.8216, 0.6316], ["O", 0.5478, 0.1855, 0.4541], ["O", 0.5735, 0.9215, 0.6789], ["Ta", 0.4098, 0.6663, 0.9152], ["Ta", 0.703, 0.1372, 0.5611], ["O", 0.7186, 0.823, 0.481], ["Ta", 0.5751, 0.8334, 0.5186], ["O", 0.1367, 0.1684, 0.7498], ["O", 0.6896, 0.0633, 0.6137], ["Ta", 0.9277, 0.9269, 0.9288], ["O", 0.3253, 0.582, 0.6357], ["O", 0.6732, 0.1541, 0.9802], ["Ti", 0.0209, 0.6157, 0.9155], ["Ta", 0.6049, 0.2059, 0.774], ["O", 0.6684, 0.0802, 0.7336], ["Ta", 0.1916, 0.4176, 0.8512], ["O", 0.4485, 0.7764, 0.9541], ["O", 0.7, 0.322, 0.7416], ["O", 0.6519, 0.6344, 0.9716], ["O", 0.7316, 0.2741, 0.8977], ["Ti", 0.7849, 0.2527, 0.9487], ["O", 0.2361, 0.5669, 0.834], ["Ta", 0.6981, 0.7402, 0.6153], ["O", 0.7685, 0.2153, 0.6736], ["O", 0.386, 0.3216, 0.622], ["Ti", 0.1296, 0.0178, 0.7392], ["O", 0.8101, 0.8527, 0.6251], ["O", 0.3564, 0.7452, 0.7899], ["O", 0.5394, 0.8802, 0.8346], ["O", 0.4628, 0.529, 0.5695], ["Ta", 0.331, 0.9656, 0.5157], ["O", 0.7449, 0.7029, 0.8528], ["O", 0.9807, 0.8163, 0.7166], ["O", 0.8264, 0.1108, 0.5248], ["O", 0.6446, 0.712, 0.5573], ["O", 0.9369, 0.4903, 0.4803], ["O", 0.7251, 0.4895, 0.5417], ["O", 0.3547, 0.3322, 0.4586], ["O", 0.9708, 0.0116, 0.7586], ["Ti", 0.7955, 0.9815, 0.4896], ["Ta", 0.2115, 0.749, 0.8308], ["Ti", 0.4683, 0.2484, 0.4942], ["O", 0.0729, 0.8496, 0.8119], ["O", 0.2659, 0.3242, 0.7977], ["O", 0.1408, 0.1318, 0.4542], ["O", 0.4133, 0.7506, 0.6984], ["O", 0.0944, 0.4878, 0.8937], ["O", 0.5278, 0.1643, 0.6678], ["O", 0.7099, 0.0522, 0.4498], ["Ta", 0.4094, 0.9376, 0.7935], ["O", 0.8335, 0.9083, 0.976], ["Ta", 0.8113, 0.9869, 0.7565], ["O", 0.2895, 0.9028, 0.8335], ["Ti", 0.9499, 0.5775, 0.6433], ["O", 0.8063, 0.8922, 0.8073], ["O", 0.6448, 0.2657, 0.8251], ["Ta", 0.7708, 0.1748, 0.8529], ["O", 0.9268, 0.6732, 0.7852], ["O", 0.5859, 0.6225, 0.7454], ["Ta", 0.3166, 0.6717, 0.7398], ["O", 0.5296, 0.4331, 0.492], ["O", 0.1565, 0.2567, 0.8911], ["O", 0.3632, 0.0094, 0.6464], ["O", 0.0982, 0.1364, 0.9756], ["Ta", 0.6899, 0.8657, 0.8552], ["O", 0.6705, 0.9638, 0.5389], ["O", 0.6697, 0.8185, 0.9117], ["O", 0.8789, 0.8721, 0.8781], ["O", 0.2319, 0.9905, 0.5638], ["O", 0.2546, 0.8635, 0.4812], ["Ta", 0.6621, 0.0754, 0.6709], ["O", 0.7702, 0.2802, 0.5819]]}, "structure_after_r2scan": {"lattice_angstrom": [[11.336, 0.0, 0.0], [0.0, 11.336, 0.0], [0.0, 0.0, 32.763]], "sites_fractional": [["Ga", 0.0321, 0.032, 0.4318], ["Ga", 0.2429, 0.2314, 0.4297], ["Ga", 0.035, 0.534, 0.4357], ["Ga", 0.2241, 0.7498, 0.4375], ["Ga", 0.5374, 0.0168, 0.4329], ["Ga", 0.7269, 0.2159, 0.4282], ["Ga", 0.4602, 0.4481, 0.4368], ["Ga", 0.7365, 0.7277, 0.4328], ["As", 0.1257, 0.3784, 0.3921], ["As", 0.3802, 0.1129, 0.3885], ["As", 0.1248, 0.8786, 0.3891], ["As", 0.3739, 0.6234, 0.3983], ["As", 0.6145, 0.3664, 0.3894], ["As", 0.8843, 0.1296, 0.3872], ["As", 0.6257, 0.8654, 0.388], ["As", 0.8835, 0.6266, 0.3906], ["Ga", 0.0037, 0.2575, 0.3458], ["Ga", 0.2511, 0.997, 0.3456], ["Ga", 0.0011, 0.754, 0.346], ["Ga", 0.2523, 0.5026, 0.3489], ["Ga", 0.4944, 0.2446, 0.3449], ["Ga", 0.7548, 0.9988, 0.3466], ["Ga", 0.4945, 0.7426, 0.3475], ["Ga", 0.7485, 0.4985, 0.348], ["As", 0.125, 0.125, 0.3028], ["As", 0.375, 0.375, 0.3028], ["As", 0.125, 0.625, 0.3028], ["As", 0.375, 0.875, 0.3028], ["As", 0.625, 0.125, 0.3028], ["As", 0.875, 0.375, 0.3028], ["As", 0.625, 0.625, 0.3028], ["As", 0.875, 0.875, 0.3028], ["Ga", 0.0, 0.0, 0.2595], ["Ga", 0.25, 0.25, 0.2595], ["Ga", 0.0, 0.5, 0.2595], ["Ga", 0.25, 0.75, 0.2595], ["Ga", 0.5, 0.0, 0.2595], ["Ga", 0.75, 0.25, 0.2595], ["Ga", 0.5, 0.5, 0.2595], ["Ga", 0.75, 0.75, 0.2595], ["As", 0.125, 0.375, 0.2163], ["As", 0.375, 0.125, 0.2163], ["As", 0.125, 0.875, 0.2163], ["As", 0.375, 0.625, 0.2163], ["As", 0.625, 0.375, 0.2163], ["As", 0.875, 0.125, 0.2163], ["As", 0.625, 0.875, 0.2163], ["As", 0.875, 0.625, 0.2163], ["Ga", 0.0, 0.25, 0.173], ["Ga", 0.25, 0.0, 0.173], ["Ga", 0.0, 0.75, 0.173], ["Ga", 0.25, 0.5, 0.173], ["Ga", 0.5, 0.25, 0.173], ["Ga", 0.75, 0.0, 0.173], ["Ga", 0.5, 0.75, 0.173], ["Ga", 0.75, 0.5, 0.173], ["As", 0.125, 0.125, 0.1298], ["As", 0.375, 0.375, 0.1298], ["As", 0.125, 0.625, 0.1298], ["As", 0.375, 0.875, 0.1298], ["As", 0.625, 0.125, 0.1298], ["As", 0.875, 0.375, 0.1298], ["As", 0.625, 0.625, 0.1298], ["As", 0.875, 0.875, 0.1298], ["Ga", 0.0067, 0.9951, 0.0845], ["Ga", 0.2507, 0.2531, 0.0857], ["Ga", 0.9952, 0.5033, 0.0873], ["Ga", 0.2551, 0.752, 0.0832], ["Ga", 0.4937, 0.0003, 0.086], ["Ga", 0.7486, 0.2544, 0.0878], ["Ga", 0.4908, 0.5039, 0.0877], ["Ga", 0.7505, 0.7531, 0.0858], ["As", 0.1257, 0.3865, 0.0449], ["As", 0.3795, 0.1318, 0.0395], ["As", 0.1418, 0.8841, 0.035], ["As", 0.3729, 0.6171, 0.0395], ["As", 0.6193, 0.382, 0.0472], ["As", 0.8786, 0.132, 0.0461], ["As", 0.6195, 0.8764, 0.0428], ["As", 0.8776, 0.6291, 0.0412], ["Ga", 0.0161, 0.2492, 0.0043], ["Ga", 0.2379, 0.059, 0.9876], ["Ga", 0.0324, 0.7263, 0.0], ["Ga", 0.2313, 0.5005, 0.9899], ["Ga", 0.5348, 0.2385, 1.0], ["Ga", 0.7446, 0.0134, 0.0061], ["Ga", 0.5304, 0.7222, 0.0005], ["Ga", 0.7302, 0.5154, 0.0032], ["O", 0.0264, 0.9558, 0.6161], ["O", 0.1655, 0.3957, 0.7325], ["O", 0.7057, 0.5808, 0.4625], ["O", 0.9541, 0.5541, 0.7039], ["O", 0.7664, 0.3118, 0.4716], ["O", 0.0662, 0.002, 0.9117], ["O", 0.4752, 0.2927, 0.9513], ["O", 0.7567, 0.3878, 0.9699], ["O", 0.9527, 0.2845, 0.9507], ["O", 0.3255, 0.2332, 0.7051], ["O", 0.3394, 0.5446, 0.9473], ["Ti", 0.4274, 0.8452, 0.6518], ["Ti", 0.3197, 0.3489, 0.7491], ["O", 0.3584, 0.5163, 0.7478], ["O", 0.8317, 0.9787, 0.6908], ["Ti", 0.7624, 0.4205, 0.5994], ["O", 0.4926, 0.3226, 0.7582], ["Ta", 0.8183, 0.3393, 0.6995], ["O", 0.6994, 0.0248, 0.8707], ["O", 0.6232, 0.4301, 0.621], ["O", 0.8663, 0.0886, 0.932], ["O", 0.929, 0.1791, 0.8628], ["O", 0.4873, 0.9339, 0.4796], ["O", 0.8588, 0.5966, 0.9205], ["O", 0.6578, 0.6871, 0.6698], ["Ti", 0.9368, 0.7732, 0.8321], ["O", 0.2353, 0.3482, 0.965], ["Ta", 0.9537, 0.8877, 0.6628], ["Ti", 0.0826, 0.3027, 0.7653], ["O", 0.1039, 0.9682, 0.6856], ["O", 0.9417, 0.3067, 0.7346], ["O", 0.2092, 0.1432, 0.6317], ["Ta", 0.0161, 0.6655, 0.7408], ["Ta", 0.027, 0.1656, 0.9139], ["O", 0.3068, 0.1114, 0.9389], ["O", 0.4763, 0.0804, 0.7903], ["O", 0.5085, 0.8578, 0.7558], ["O", 0.2712, 0.9378, 0.7554], ["O", 0.4908, 0.4504, 0.6842], ["O", 0.4379, 0.8767, 0.5495], ["O", 0.0081, 0.7781, 0.9454], ["Ta", 0.6011, 0.7602, 0.7204], ["O", 0.7642, 0.1104, 0.7953], ["O", 0.1613, 0.676, 0.7727], ["O", 0.0021, 0.7291, 0.6478], ["O", 0.0905, 0.5395, 0.6259], ["O", 0.7403, 0.823, 0.7385], ["O", 0.3317, 0.3655, 0.8777], ["O", 0.3592, 0.1243, 0.5058], ["O", 0.9364, 0.9545, 0.4697], ["Ti", 0.3584, 0.1773, 0.6573], ["O", 0.8123, 0.599, 0.6112], ["Ti", 0.5597, 0.5553, 0.5281], ["Ta", 0.4508, 0.4562, 0.6273], ["O", 0.5507, 0.5992, 0.8955], ["O", 0.0992, 0.5927, 0.971], ["O", 0.1824, 0.659, 0.701], ["Ta", 0.3276, 0.2736, 0.9276], ["O", 0.5715, 0.2066, 0.5405], ["O", 0.0546, 0.3684, 0.8153], ["Ta", 0.7886, 0.4623, 0.4891], ["O", 0.0471, 0.6953, 0.8664], ["O", 0.524, 0.7812, 0.6171], ["Ti", 0.1947, 0.6555, 0.6447], ["Ti", 0.587, 0.4533, 0.7286], ["O", 0.1336, 0.6365, 0.4588], ["O", 0.876, 0.4076, 0.6451], ["O", 0.2852, 0.7223, 0.8847], ["Ti", 0.699, 0.6533, 0.9112], ["Ta", 0.195, 0.9842, 0.6198], ["O", 0.7218, 0.4788, 0.7005], ["O", 0.5056, 0.6816, 0.5004], ["O", 0.2516, 0.8093, 0.6324], ["O", 0.5429, 0.1834, 0.4555], ["O", 0.5716, 0.9096, 0.679], ["Ta", 0.4067, 0.6578, 0.9168], ["Ta", 0.7036, 0.1313, 0.5609], ["O", 0.7167, 0.8228, 0.4805], ["Ta", 0.5773, 0.8297, 0.5192], ["O", 0.1387, 0.1505, 0.7522], ["O", 0.689, 0.0579, 0.6141], ["Ta", 0.9257, 0.9206, 0.9298], ["O", 0.327, 0.5703, 0.6372], ["O", 0.6695, 0.1494, 0.9809], ["Ti", 0.0168, 0.6087, 0.9182], ["Ta", 0.6005, 0.1942, 0.7751], ["O", 0.664, 0.0703, 0.734], ["Ta", 0.1824, 0.4096, 0.8525], ["O", 0.4436, 0.7699, 0.9549], ["O", 0.6978, 0.3105, 0.743], ["O", 0.6495, 0.6305, 0.9724], ["O", 0.722, 0.2649, 0.8994], ["Ti", 0.7804, 0.2467, 0.9504], ["O", 0.2251, 0.5594, 0.8342], ["Ta", 0.6992, 0.7293, 0.616], ["O", 0.765, 0.2043, 0.6744], ["O", 0.3853, 0.3104, 0.622], ["Ti", 0.1247, 0.0006, 0.7415], ["O", 0.808, 0.8431, 0.6263], ["O", 0.3546, 0.7321, 0.794], ["O", 0.5344, 0.8694, 0.8353], ["O", 0.4718, 0.5221, 0.5723], ["Ta", 0.3329, 0.9608, 0.515], ["O", 0.7421, 0.6952, 0.8548], ["O", 0.9802, 0.809, 0.7195], ["O", 0.8261, 0.1096, 0.5239], ["O", 0.6525, 0.7127, 0.5581], ["O", 0.9446, 0.4898, 0.4822], ["O", 0.7254, 0.482, 0.5435], ["O", 0.3538, 0.3311, 0.4589], ["O", 0.963, 0.0052, 0.7597], ["Ti", 0.7951, 0.9806, 0.4888], ["Ta", 0.2063, 0.7408, 0.8331], ["Ti", 0.4649, 0.2455, 0.495], ["O", 0.0667, 0.8421, 0.8134], ["O", 0.2627, 0.313, 0.7968], ["O", 0.1432, 0.1273, 0.4541], ["O", 0.4128, 0.7388, 0.6982], ["O", 0.0871, 0.4812, 0.8943], ["O", 0.5241, 0.1501, 0.668], ["O", 0.709, 0.0538, 0.4494], ["Ta", 0.4065, 0.9247, 0.7952], ["O", 0.83, 0.9052, 0.9762], ["Ta", 0.8048, 0.9772, 0.7583], ["O", 0.2845, 0.8952, 0.8349], ["Ti", 0.9485, 0.5659, 0.6466], ["O", 0.8021, 0.8827, 0.8088], ["O", 0.6381, 0.2555, 0.826], ["Ta", 0.7638, 0.1667, 0.8556], ["O", 0.9241, 0.6633, 0.7874], ["O", 0.5805, 0.6116, 0.7464], ["Ta", 0.3158, 0.6676, 0.7419], ["O", 0.5259, 0.4316, 0.4929], ["O", 0.1479, 0.2521, 0.8894], ["O", 0.361, 0.9973, 0.6464], ["O", 0.0952, 0.1326, 0.9748], ["Ta", 0.685, 0.8558, 0.8572], ["O", 0.6708, 0.9622, 0.5394], ["O", 0.6634, 0.8105, 0.9133], ["O", 0.873, 0.8656, 0.8795], ["O", 0.232, 0.9797, 0.5643], ["O", 0.2567, 0.8607, 0.4803], ["Ta", 0.6596, 0.0628, 0.671], ["O", 0.7786, 0.2712, 0.5831]]}, "definitions": "The barrier for holes is the channel's valence edge less the insulator's, and that for electrons is the insulator's conduction edge less the channel's. By our own rule, the glass's valence edge passes over one filled level for every 20 anions, which in oxides usually puts it 0.2 to 0.7 eV under the highest, and with nitrogen can put it further. Its conduction edge passes over up to as many empty levels that are spread over fewer than ten atoms.", "run_times": ["r²SCAN and HSE06 on the channel's crystal in our DFT code (8 atoms): 46 s on 16 vCPUs (Intel Xeon).", "melt, quench and vibrations of the glass with PET-MAD, 6 runs (99 atoms): 1,526 to 2,087 s each on 4 vCPUs (AMD EPYC).", "r²SCAN relaxation of the glass in our DFT code, 6 runs (99 atoms): 142 to 1,364 s each on 16 vCPUs (AMD EPYC, Intel Xeon).", "levels of the glass in our DFT code, once with HSE06 and twice with dielectric-dependent PBE0, 6 runs (99 atoms): 264 to 452 s each on 16 vCPUs (AMD EPYC, Intel Xeon).", "melt and quench of the insulator on the channel with PET-MAD, 10 runs (232 atoms): 645 to 1,286 s each on 16 vCPUs (AMD EPYC, Intel Xeon).", "r²SCAN relaxation of the stack in our DFT code, 10 runs (232 atoms): 216 to 870 s each on 16 vCPUs (AMD EPYC, Intel Xeon)."]}